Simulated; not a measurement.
{"formula": "C14H13IN2PdS", "space_group": "P-1", "property": "spin–orbit splittings at the band edges", "method": {"name": "r²SCAN with spin–orbit coupling", "program": "dft", "known_error": "In our tests on 11 semiconductors with no atom heavier than tellurium, r²SCAN's split-off energies were typically 5% under the measured ones (in Carrier and Wei, arXiv:cond-mat/0403409), while its gaps are usually too narrow, and its spin splittings have had only one test against measurement (Sakano et al., arXiv:1205.3005)."}, "notes": ["The bands, and so the gap, were made self-consistent with spin–orbit coupling, with no atom moved.", "The crystal has an inversion, which with time reversal keeps every level twofold, so no band's spins are split.", "Coordinates of k are in the reciprocal axes of the conventional cell."], "caution": "The crystal's structure or ground state is in some doubt; see the notes after the results.", "values": {"r²SCAN_gap_without_the_coupling_eV": 1.58, "r²SCAN_gap_with_the_coupling_eV": 1.51, "valence_top_at": "near k = (0.06, 0.08, −0.44)", "conduction_bottom_at": "Γ", "valence_spin_splitting_meV": 0, "valence_spin_splitting_coefficient_α_eV_Å": 0, "conduction_spin_splitting_meV": 0, "conduction_spin_splitting_coefficient_α_eV_Å": 0}, "structure": {"cell": {"a": 7.244, "b": 9.225, "c": 11.502, "alpha": 108.26, "beta": 93.81, "gamma": 98.51}, "sites": [["N", "2i", 0.2196, 0.0776, 0.0263], ["N", "2i", 0.2621, 0.9427, 0.9904], ["H", "2i", 0.0042, 0.202, 0.5504], ["H", "2i", 0.1103, 0.3931, 0.567], ["H", "2i", 0.1025, 0.435, 0.3722], ["H", "2i", 0.0702, 0.4924, 0.8804], ["H", "2i", 0.1413, 0.3467, 0.1497], ["H", "2i", 0.212, 0.0012, 0.3982], ["H", "2i", 0.2202, 0.4082, 0.9611], ["H", "2i", 0.2495, 0.2574, 0.5867], ["H", "2i", 0.2426, 0.0685, 0.8093], ["H", "2i", 0.2447, 0.3902, 0.8048], ["H", "2i", 0.3016, 0.9415, 0.5935], ["H", "2i", 0.3831, 0.6795, 0.5317], ["H", "2i", 0.4233, 0.5481, 0.6876], ["Pd", "2i", 0.29, 0.8289, 0.1101], ["C", "2i", 0.1277, 0.2721, 0.5326], ["C", "2i", 0.1323, 0.3198, 0.3286], ["C", "2i", 0.1513, 0.2221, 0.3985], ["C", "2i", 0.1521, 0.2708, 0.2042], ["C", "2i", 0.1936, 0.074, 0.3418], ["C", "2i", 0.1934, 0.123, 0.1487], ["C", "2i", 0.2157, 0.0213, 0.2182], ["C", "2i", 0.21, 0.4651, 0.8915], ["C", "2i", 0.281, 0.9546, 0.7809], ["C", "2i", 0.296, 0.878, 0.8677], ["C", "2i", 0.3112, 0.882, 0.6607], ["C", "2i", 0.347, 0.7307, 0.8333], ["C", "2i", 0.358, 0.7344, 0.626], ["C", "2i", 0.3785, 0.6597, 0.7125], ["S", "2i", 0.3875, 0.6399, 0.9463], ["I", "2i", 0.3388, 0.6992, 0.2775]], "relaxed_in": "r²SCAN+rVV10", "starting_structure": "a measured one from the Crystallography Open Database"}, "ground_state": {"method": "r²SCAN+rVV10", "program": "dft", "energy_above_hull_meV_per_atom": 250, "magnetic_order": "none"}, "notes_on_the_results": {"notes": ["Without the coupling, neither edge is a threefold level that lies clear of the other bands, so no split-off energy is given.", "The remaining notes are on the crystal's structure and ground state.", "Its volume ends 5% smaller than in the measured structure from which it began. The calculation leaves out thermal and zero-point expansion.", "In our tests on crystals of molecules, so narrow a gap in r²SCAN+rVV10 was typically 25 to 40% narrower than HSE06's."]}, "run_times": {"this_property": ["r²SCAN single point, 2 runs (64 atoms): 18 s (60 k-points) and 24 s (18 k-points) on 16 vCPUs.", "r²SCAN single point with band energies, 2 runs (64 atoms, 18 k-points): 13 s (bands at 44 k-points) and 46 s (bands at 81 k-points) on 16 vCPUs.", "r²SCAN+SOC single point with band energies (64 atoms, 18 k-points, with a search for the band edges over many further k-points): 31 s on 16 vCPUs (AMD EPYC).", "Together these used 35 vCPU-minutes."]}}